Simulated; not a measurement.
{"material": "amorphous Al₀.₅Si₀.₅O₁.₂₇N₀.₃₂ on GaN", "family": "amorphous insulators on GaN and silicon carbide", "design": {"channel": "GaN", "host": "Al", "guest": "Si", "share": 0.5, "nitrogen": 0.2}, "what": "one periodic stack of amorphous Al₀.₅Si₀.₅O₁.₂₇N₀.₃₂ and GaN(0001), with two interfaces", "formula": "Al25Ga120H18N137O71Si25", "method": "Quenched from the melt with the learned potential PET-MAD, and partly relaxed in r²SCAN with the channel's inner planes held. The barriers use this stack's line-up, HSE06 edges for the channel, and dielectric-dependent PBE0 edges for the vibrating glass. The channel is two mirrored halves, whose backs are capped with hydrogen and face each other across a gap.", "check_against_measurements": {"summary": "Barriers for holes were compared with 18 photoemission values from three groups, mostly of simple oxides on GaN. A change of insulator within one group's values was 0.63 eV off, against 1.03 eV for predicting no change, but among the metal oxides alone it was hardly better than predicting no change. Barriers for electrons failed the same check (1.6 eV off, no better than no change), and oxynitrides, the interface's own dipole and the other properties are unchecked.", "properties": {"barrier for holes": {"bar": "missed, with an error in a change of 0.63 eV, where 0.5 was allowed and predicting no change gives 1.03", "least_change_taken_as_resolved": "0.65 eV"}}, "failed": {"barrier for electrons": "an error in a change of 1.63 eV, against a bar of 0.50 and 1.60 for predicting no change"}}, "known_limit": "Against 12 measured cases on GaN and SiC, ten of this method's conduction edges were within about 0.8 eV, as often high as low. MgO's was about 3 eV too low, and that of an oxide of Al and Ti 1.5 eV too high. So a change in the barrier for electrons between insulators was no better than predicting none.", "caveats": ["By our own rule, a cell is partly crystallised if its cations' strongest Bragg peak is over half a perfect crystal's. Glassy ones have 0.15 to 0.4 of it, and some lie between.", "The hybrid's gaps of these glasses can miss those of real films by about 2 eV either way. Silica's is 9.9 eV against a measured 8.9 (Afanas'ev and Stesmans, 2000), and MgO's barriers on GaN are 2.3 eV for holes and 0.1 for electrons, against a measured 1.2 and 2.8 (Supardan and colleagues, 2019)."], "against_photoemission": "This very pair wasn't compared. In the check's Al₂O₃ on GaN, the insulator's conduction edge over the channel's valence edge is 0.13 eV above the median of 3 series of measurements (whose values span 0.8 eV), and the barrier for holes is within 0.1 eV of the median of 2 series of measurements (whose values span 0.8 eV). In the check's Al₀.₆₄Ti₀.₃₆O₁.₆₈ on GaN, the insulator's conduction edge over the channel's valence edge is 1.55 eV above one group's measured value, and the barrier for holes is 0.66 eV above one group's measured value. In the check's SiO₂ on GaN, the barrier for holes is within 0.1 eV of the median of 2 series of measurements (whose values span 1.2 eV). Nitrogen moves the valence edge, and this design may miss by another amount.", "quench_ps": 13.8, "partly_crystallised": false, "strongest_bragg_peak_of_the_cations": 0.236, "barriers_ev": {"electrons": 3.64, "holes": 0.097}, "r2scan_gap_at_one_k_point_ev": 0.133, "largest_force_left_ev_angstrom": 0.094, "structure_from_learned_potential": {"lattice_angstrom": [[9.567, 5.524, 0.0], [-9.567, 5.524, 0.0], [0.0, 0.0, 47.521]], "sites_fractional": [["Ga", 0.0013, 0.5023, 0.5882], ["Ga", 0.17, 0.8442, 0.5914], ["Ga", 0.0023, 0.0052, 0.5831], ["Ga", 0.1743, 0.3401, 0.5898], ["Ga", 0.3405, 0.6768, 0.5901], ["Ga", 0.3399, 0.1792, 0.592], ["Ga", 0.5043, 0.5119, 0.5918], ["Ga", 0.6756, 0.8382, 0.5895], ["Ga", 0.5072, 0.0106, 0.5895], ["Ga", 0.6703, 0.335, 0.5902], ["Ga", 0.8322, 0.6644, 0.5898], ["Ga", 0.843, 0.1751, 0.5901], ["N", 0.1708, 0.6745, 0.5785], ["N", 0.3381, 0.0078, 0.5783], ["N", 0.1717, 0.1681, 0.5758], ["N", 0.3386, 0.5113, 0.5765], ["N", 0.5066, 0.8417, 0.578], ["N", 0.5064, 0.3444, 0.5777], ["N", 0.6713, 0.6714, 0.5763], ["N", 0.8369, 0.0059, 0.5753], ["N", 0.6728, 0.1694, 0.5764], ["N", 0.8361, 0.5015, 0.5754], ["N", 0.0004, 0.8351, 0.5775], ["N", 0.006, 0.3397, 0.5763], ["Ga", 0.1675, 0.6675, 0.536], ["Ga", 0.334, 0.0015, 0.5362], ["Ga", 0.1693, 0.1684, 0.5347], ["Ga", 0.3345, 0.5015, 0.5357], ["Ga", 0.5007, 0.8342, 0.5358], ["Ga", 0.5012, 0.3355, 0.5364], ["Ga", 0.6665, 0.6663, 0.5356], ["Ga", 0.8323, 0.0006, 0.5344], ["Ga", 0.6677, 0.1674, 0.5354], ["Ga", 0.8331, 0.4994, 0.5351], ["Ga", 0.9996, 0.8317, 0.5351], ["Ga", 0.0007, 0.3338, 0.5354], ["N", 0.0, 0.5, 0.5223], ["N", 0.1667, 0.8333, 0.5223], ["N", 0.0, 0.0, 0.5223], ["N", 0.1667, 0.3333, 0.5223], ["N", 0.3333, 0.6667, 0.5223], ["N", 0.3333, 0.1667, 0.5223], ["N", 0.5, 0.5, 0.5223], ["N", 0.6667, 0.8333, 0.5223], ["N", 0.5, 0.0, 0.5223], ["N", 0.6667, 0.3333, 0.5223], ["N", 0.8333, 0.6667, 0.5223], ["N", 0.8333, 0.1667, 0.5223], ["Ga", 0.0, 0.5, 0.4811], ["Ga", 0.1667, 0.8333, 0.4811], ["Ga", 0.0, 0.0, 0.4811], ["Ga", 0.1667, 0.3333, 0.4811], ["Ga", 0.3333, 0.6667, 0.4811], ["Ga", 0.3333, 0.1667, 0.4811], ["Ga", 0.5, 0.5, 0.4811], ["Ga", 0.6667, 0.8333, 0.4811], ["Ga", 0.5, 0.0, 0.4811], ["Ga", 0.6667, 0.3333, 0.4811], ["Ga", 0.8333, 0.6667, 0.4811], ["Ga", 0.8333, 0.1667, 0.4811], ["N", 0.1667, 0.6667, 0.4677], ["N", 0.3333, 1.0, 0.4677], ["N", 0.1667, 0.1667, 0.4677], ["N", 0.3333, 0.5, 0.4677], ["N", 0.5, 0.8333, 0.4677], ["N", 0.5, 0.3333, 0.4677], ["N", 0.6667, 0.6667, 0.4677], ["N", 0.8333, 1.0, 0.4677], ["N", 0.6667, 0.1667, 0.4677], ["N", 0.8333, 0.5, 0.4677], ["N", 0.0, 0.8333, 0.4677], ["N", 1.0, 0.3333, 0.4677], ["Ga", 0.1667, 0.6667, 0.4265], ["Ga", 0.3333, 1.0, 0.4265], ["Ga", 0.1667, 0.1667, 0.4265], ["Ga", 0.3333, 0.5, 0.4265], ["Ga", 0.5, 0.8333, 0.4265], ["Ga", 0.5, 0.3333, 0.4265], ["Ga", 0.6667, 0.6667, 0.4265], ["Ga", 0.8333, 1.0, 0.4265], ["Ga", 0.6667, 0.1667, 0.4265], ["Ga", 0.8333, 0.5, 0.4265], ["Ga", 0.0, 0.8333, 0.4265], ["Ga", 1.0, 0.3333, 0.4265], ["N", 0.0, 0.5, 0.413], ["N", 0.1667, 0.8333, 0.413], ["N", 0.0, 0.0, 0.413], ["N", 0.1667, 0.3333, 0.413], ["N", 0.3333, 0.6667, 0.413], ["N", 0.3333, 0.1667, 0.413], ["N", 0.5, 0.5, 0.413], ["N", 0.6667, 0.8333, 0.413], ["N", 0.5, 0.0, 0.413], ["N", 0.6667, 0.3333, 0.413], ["N", 0.8333, 0.6667, 0.413], ["N", 0.8333, 0.1667, 0.413], ["Ga", 0.0, 0.5, 0.3718], ["Ga", 0.1667, 0.8333, 0.3718], ["Ga", 0.0, 0.0, 0.3718], ["Ga", 0.1667, 0.3333, 0.3718], ["Ga", 0.3333, 0.6667, 0.3718], ["Ga", 0.3333, 0.1667, 0.3718], ["Ga", 0.5, 0.5, 0.3718], ["Ga", 0.6667, 0.8333, 0.3718], ["Ga", 0.5, 0.0, 0.3718], ["Ga", 0.6667, 0.3333, 0.3718], ["Ga", 0.8333, 0.6667, 0.3718], ["Ga", 0.8333, 0.1667, 0.3718], ["N", 0.1667, 0.6667, 0.3583], ["N", 0.3333, 1.0, 0.3583], ["N", 0.1667, 0.1667, 0.3583], ["N", 0.3333, 0.5, 0.3583], ["N", 0.5, 0.8333, 0.3583], ["N", 0.5, 0.3333, 0.3583], ["N", 0.6667, 0.6667, 0.3583], ["N", 0.8333, 1.0, 0.3583], ["N", 0.6667, 0.1667, 0.3583], ["N", 0.8333, 0.5, 0.3583], ["N", 0.0, 0.8333, 0.3583], ["N", 1.0, 0.3333, 0.3583], ["H", 0.3333, 1.0, 0.3369], ["H", 0.1667, 0.1667, 0.3369], ["H", 0.3333, 0.5, 0.3369], ["H", 0.5, 0.8333, 0.3369], ["H", 0.6667, 0.6667, 0.3369], ["H", 0.6667, 0.1667, 0.3369], ["H", 0.8333, 0.5, 0.3369], ["H", 0.0, 0.8333, 0.3369], ["H", 1.0, 0.3333, 0.3369], ["Ga", 0.0097, 0.5053, 0.0008], ["Ga", 0.1749, 0.8356, 0.9991], ["Ga", 0.9894, 0.9837, 0.9982], ["Ga", 0.166, 0.33, 0.0007], ["Ga", 0.3345, 0.6635, 0.002], ["Ga", 0.3338, 0.1585, 0.0007], ["Ga", 0.4951, 0.4895, 0.0007], ["Ga", 0.6673, 0.8297, 0.0043], ["Ga", 0.5023, 0.9939, 0.0003], ["Ga", 0.6656, 0.3269, 0.9984], ["Ga", 0.8277, 0.6572, 0.9991], ["Ga", 0.8382, 0.1691, 0.0016], ["N", 0.173, 0.6709, 0.0151], ["N", 0.339, 0.998, 0.0143], ["N", 0.1617, 0.1555, 0.0112], ["N", 0.3315, 0.4964, 0.014], ["N", 0.5, 0.8293, 0.0148], ["N", 0.5004, 0.3247, 0.0142], ["N", 0.6654, 0.6586, 0.0137], ["N", 0.8353, 0.0001, 0.0137], ["N", 0.6681, 0.163, 0.013], ["N", 0.8337, 0.4954, 0.0117], ["N", 0.9986, 0.8233, 0.0119], ["N", 0.0011, 0.3348, 0.0145], ["Ga", 0.1677, 0.6678, 0.0553], ["Ga", 0.3341, 0.9996, 0.055], ["Ga", 0.166, 0.1649, 0.054], ["Ga", 0.3331, 0.4997, 0.055], ["Ga", 0.4991, 0.8331, 0.0556], ["Ga", 0.5003, 0.3318, 0.0548], ["Ga", 0.6666, 0.6645, 0.0551], ["Ga", 0.8347, 0.001, 0.0552], ["Ga", 0.6666, 0.1666, 0.0545], ["Ga", 0.8332, 0.4991, 0.0541], ["Ga", 0.0002, 0.8318, 0.0541], ["Ga", 0.0004, 0.3342, 0.0552], ["N", 0.0, 0.5, 0.0681], ["N", 0.1667, 0.8333, 0.0681], ["N", 0.0, 0.0, 0.0681], ["N", 0.1667, 0.3333, 0.0681], ["N", 0.3333, 0.6667, 0.0681], ["N", 0.3333, 0.1667, 0.0681], ["N", 0.5, 0.5, 0.0681], ["N", 0.6667, 0.8333, 0.0681], ["N", 0.5, 0.0, 0.0681], ["N", 0.6667, 0.3333, 0.0681], ["N", 0.8333, 0.6667, 0.0681], ["N", 0.8333, 0.1667, 0.0681], ["Ga", 0.0, 0.5, 0.1093], ["Ga", 0.1667, 0.8333, 0.1093], ["Ga", 0.0, 0.0, 0.1093], ["Ga", 0.1667, 0.3333, 0.1093], ["Ga", 0.3333, 0.6667, 0.1093], ["Ga", 0.3333, 0.1667, 0.1093], ["Ga", 0.5, 0.5, 0.1093], ["Ga", 0.6667, 0.8333, 0.1093], ["Ga", 0.5, 0.0, 0.1093], ["Ga", 0.6667, 0.3333, 0.1093], ["Ga", 0.8333, 0.6667, 0.1093], ["Ga", 0.8333, 0.1667, 0.1093], ["N", 0.1667, 0.6667, 0.1228], ["N", 0.3333, 1.0, 0.1228], ["N", 0.1667, 0.1667, 0.1228], ["N", 0.3333, 0.5, 0.1228], ["N", 0.5, 0.8333, 0.1228], ["N", 0.5, 0.3333, 0.1228], ["N", 0.6667, 0.6667, 0.1228], ["N", 0.8333, 1.0, 0.1228], ["N", 0.6667, 0.1667, 0.1228], ["N", 0.8333, 0.5, 0.1228], ["N", 0.0, 0.8333, 0.1228], ["N", 1.0, 0.3333, 0.1228], ["Ga", 0.1667, 0.6667, 0.164], ["Ga", 0.3333, 1.0, 0.164], ["Ga", 0.1667, 0.1667, 0.164], ["Ga", 0.3333, 0.5, 0.164], ["Ga", 0.5, 0.8333, 0.164], ["Ga", 0.5, 0.3333, 0.164], ["Ga", 0.6667, 0.6667, 0.164], ["Ga", 0.8333, 1.0, 0.164], ["Ga", 0.6667, 0.1667, 0.164], ["Ga", 0.8333, 0.5, 0.164], ["Ga", 0.0, 0.8333, 0.164], ["Ga", 1.0, 0.3333, 0.164], ["N", 0.0, 0.5, 0.1774], ["N", 0.1667, 0.8333, 0.1774], ["N", 0.0, 0.0, 0.1774], ["N", 0.1667, 0.3333, 0.1774], ["N", 0.3333, 0.6667, 0.1774], ["N", 0.3333, 0.1667, 0.1774], ["N", 0.5, 0.5, 0.1774], ["N", 0.6667, 0.8333, 0.1774], ["N", 0.5, 0.0, 0.1774], ["N", 0.6667, 0.3333, 0.1774], ["N", 0.8333, 0.6667, 0.1774], ["N", 0.8333, 0.1667, 0.1774], ["Ga", 0.0, 0.5, 0.2186], ["Ga", 0.1667, 0.8333, 0.2186], ["Ga", 0.0, 0.0, 0.2186], ["Ga", 0.1667, 0.3333, 0.2186], ["Ga", 0.3333, 0.6667, 0.2186], ["Ga", 0.3333, 0.1667, 0.2186], ["Ga", 0.5, 0.5, 0.2186], ["Ga", 0.6667, 0.8333, 0.2186], ["Ga", 0.5, 0.0, 0.2186], ["Ga", 0.6667, 0.3333, 0.2186], ["Ga", 0.8333, 0.6667, 0.2186], ["Ga", 0.8333, 0.1667, 0.2186], ["N", 0.1667, 0.6667, 0.2321], ["N", 0.3333, 1.0, 0.2321], ["N", 0.1667, 0.1667, 0.2321], ["N", 0.3333, 0.5, 0.2321], ["N", 0.5, 0.8333, 0.2321], ["N", 0.5, 0.3333, 0.2321], ["N", 0.6667, 0.6667, 0.2321], ["N", 0.8333, 1.0, 0.2321], ["N", 0.6667, 0.1667, 0.2321], ["N", 0.8333, 0.5, 0.2321], ["N", 0.0, 0.8333, 0.2321], ["N", 1.0, 0.3333, 0.2321], ["H", 0.3333, 1.0, 0.2535], ["H", 0.1667, 0.1667, 0.2535], ["H", 0.3333, 0.5, 0.2535], ["H", 0.5, 0.8333, 0.2535], ["H", 0.6667, 0.6667, 0.2535], ["H", 0.6667, 0.1667, 0.2535], ["H", 0.8333, 0.5, 0.2535], ["H", 0.0, 0.8333, 0.2535], ["H", 1.0, 0.3333, 0.2535], ["Si", 0.656, 0.0031, 0.7502], ["Al", 0.5028, 0.348, 0.8346], ["O", 0.1208, 0.2442, 0.8173], ["Si", 0.4446, 0.8818, 0.6524], ["N", 0.5616, 0.3317, 0.7621], ["O", 0.4933, 0.5599, 0.6288], ["Al", 0.152, 0.6756, 0.6425], ["Si", 0.6295, 0.1942, 0.6521], ["O", 0.9077, 0.9209, 0.7196], ["O", 0.1794, 0.6761, 0.9167], ["O", 0.3548, 0.613, 0.774], ["O", 0.385, 0.4172, 0.8341], ["O", 0.3475, 0.9069, 0.6725], ["Si", 0.9493, 0.0659, 0.7354], ["Al", 0.4516, 0.3041, 0.9464], ["O", 0.0622, 0.559, 0.9642], ["Al", 0.7643, 0.0074, 0.6503], ["Si", 0.1956, 0.6928, 0.9498], ["N", 0.6529, 0.3114, 0.9577], ["O", 0.5684, 0.7308, 0.9198], ["O", 0.4369, 0.5959, 0.6754], ["Al", 0.8437, 0.5583, 0.8157], ["Si", 0.8303, 0.4898, 0.6398], ["O", 0.978, 0.3661, 0.7098], ["N", 0.223, 0.8512, 0.9605], ["O", 0.2374, 0.0728, 0.6728], ["O", 0.7263, 0.9264, 0.8652], ["O", 0.4515, 0.4355, 0.965], ["O", 0.8468, 0.1945, 0.9604], ["O", 0.6785, 0.4723, 0.8284], ["O", 0.1436, 0.3609, 0.674], ["N", 0.0347, 0.3645, 0.9144], ["O", 0.8133, 0.615, 0.6271], ["O", 0.1096, 0.6874, 0.6768], ["Al", 0.395, 0.0518, 0.8732], ["O", 0.5813, 0.0904, 0.7575], ["Al", 0.0425, 0.2141, 0.6496], ["O", 0.8131, 0.4982, 0.6746], ["N", 0.086, 0.3711, 0.7707], ["O", 0.5857, 0.4122, 0.9183], ["Si", 0.2604, 0.4628, 0.7592], ["N", 0.7998, 0.0854, 0.7318], ["Al", 0.5945, 0.7124, 0.6551], ["O", 0.9957, 0.5251, 0.6296], ["Si", 0.0802, 0.8656, 0.8405], ["O", 0.0319, 0.1473, 0.9251], ["O", 0.3777, 0.3475, 0.6747], ["Si", 0.0041, 0.3363, 0.8764], ["Al", 0.7063, 0.0758, 0.8779], ["O", 0.4526, 0.7155, 0.87], ["O", 0.1541, 0.8301, 0.6304], ["N", 0.467, 0.2488, 0.8694], ["N", 0.5384, 0.2379, 0.6741], ["O", 0.3938, 0.0259, 0.9124], ["Si", 0.1076, 0.2377, 0.7841], ["O", 0.0715, 0.1963, 0.7187], ["O", 0.7043, 0.2922, 0.7197], ["Al", 0.1806, 0.8975, 0.6675], ["Al", 0.5437, 0.851, 0.8468], ["Al", 0.4324, 0.4862, 0.7035], ["O", 0.865, 0.5064, 0.9202], ["O", 0.2546, 0.0717, 0.7661], ["Al", 0.0758, 0.5639, 0.8362], ["O", 0.1277, 0.3246, 0.9636], ["N", 0.1495, 0.3195, 0.8699], ["Si", 0.7311, 0.4671, 0.9378], ["Si", 0.118, 0.3538, 0.7078], ["O", 0.6484, 0.809, 0.966], ["Al", 0.6418, 0.5243, 0.7571], ["Al", 0.9519, 0.6568, 0.6909], ["Si", 0.9731, 0.4303, 0.7774], ["O", 0.7578, 0.6151, 0.9552], ["N", 0.9276, 0.0409, 0.6673], ["O", 0.8144, 0.5879, 0.7763], ["Al", 0.812, 0.2243, 0.7065], ["N", 0.589, 0.4932, 0.7184], ["Si", 0.6615, 0.2646, 0.7541], ["O", 0.346, 0.1307, 0.9602], ["Al", 0.6719, 0.1524, 0.9448], ["Si", 0.279, 0.9887, 0.937], ["Si", 0.9559, 0.665, 0.7564], ["Si", 0.2268, 0.3837, 0.8377], ["Al", 0.3865, 0.2303, 0.7779], ["O", 0.5937, 0.6288, 0.776], ["N", 0.7196, 0.3261, 0.6283], ["O", 0.3867, 0.2003, 0.6286], ["O", 0.548, 0.9877, 0.9613], ["Si", 0.8922, 0.8948, 0.6852], ["O", 0.5401, 0.7955, 0.8125], ["O", 0.7022, 0.8507, 0.6272], ["O", 0.2014, 0.512, 0.8283], ["N", 0.0121, 0.4886, 0.8699], ["Si", 0.3786, 0.2075, 0.6626], ["O", 0.09, 0.9567, 0.8121], ["O", 0.0372, 0.8285, 0.7624], ["Al", 0.7455, 0.7679, 0.9423], ["O", 0.4322, 0.2133, 0.8108], ["O", 0.4412, 0.4881, 0.8892], ["Si", 0.5177, 0.7151, 0.7831], ["O", 0.8462, 0.8645, 0.9104], ["O", 0.8149, 0.3181, 0.7673], ["O", 0.8609, 0.2058, 0.8657], ["O", 0.9398, 0.4565, 0.8096], ["O", 0.1464, 0.9763, 0.921], ["O", 0.3366, 0.7354, 0.6323], ["O", 0.5762, 0.8745, 0.6649], ["O", 0.282, 0.3284, 0.7726], ["Si", 0.4601, 0.3522, 0.893], ["O", 0.6824, 0.6836, 0.8756], ["Si", 0.8116, 0.8434, 0.8751], ["Al", 0.5167, 0.8172, 0.947], ["O", 0.5357, 0.0017, 0.8606], ["O", 0.2291, 0.9411, 0.8573], ["Al", 0.0225, 0.5299, 0.9062], ["O", 0.7333, 0.157, 0.6718], ["N", 0.0125, 0.0726, 0.7694], ["O", 0.5827, 0.8473, 0.7594], ["O", 0.9988, 0.8303, 0.6795], ["O", 0.6893, 0.092, 0.9132], ["N", 0.0159, 0.6967, 0.8306], ["Al", 0.3313, 0.4465, 0.6509], ["Al", 0.6451, 0.389, 0.698], ["Al", 0.0016, 0.9788, 0.9292], ["N", 0.2749, 0.4618, 0.7239], ["O", 0.7396, 0.7633, 0.6776], ["O", 0.3458, 0.6953, 0.9608], ["O", 0.8994, 0.6301, 0.7248], ["N", 0.1939, 0.3246, 0.6269], ["O", 0.5358, 0.0354, 0.6323], ["Al", 0.1796, 0.2949, 0.9056], ["O", 0.8758, 0.1579, 0.6274], ["O", 0.327, 0.2757, 0.9165], ["Si", 0.997, 0.261, 0.9425], ["Si", 0.531, 0.655, 0.8878], ["Si", 0.1008, 0.9772, 0.7784], ["O", 0.953, 0.8772, 0.8598], ["O", 0.9192, 0.9089, 0.9614], ["O", 0.0423, 0.584, 0.7624]]}, "structure_after_r2scan": {"lattice_angstrom": [[9.567, 5.524, 0.0], [-9.567, 5.524, 0.0], [0.0, 0.0, 47.521]], "sites_fractional": [["Ga", 0.9975, 0.4998, 0.5887], ["Ga", 0.1665, 0.8408, 0.5918], ["Ga", 0.0003, 0.0037, 0.584], ["Ga", 0.1703, 0.3373, 0.5902], ["Ga", 0.3376, 0.6742, 0.5906], ["Ga", 0.3358, 0.1763, 0.592], ["Ga", 0.5001, 0.5093, 0.5925], ["Ga", 0.6716, 0.8362, 0.5897], ["Ga", 0.5036, 0.0077, 0.59], ["Ga", 0.6668, 0.3323, 0.5905], ["Ga", 0.8286, 0.6617, 0.5901], ["Ga", 0.8389, 0.1725, 0.5906], ["N", 0.1676, 0.6717, 0.5783], ["N", 0.3347, 0.0047, 0.5783], ["N", 0.1693, 0.1662, 0.5756], ["N", 0.3351, 0.5088, 0.5765], ["N", 0.5024, 0.8394, 0.5778], ["N", 0.5034, 0.3423, 0.5778], ["N", 0.6679, 0.6693, 0.5766], ["N", 0.8347, 0.0039, 0.5755], ["N", 0.669, 0.1667, 0.5765], ["N", 0.833, 0.4989, 0.5754], ["N", 0.9974, 0.8328, 0.5777], ["N", 0.002, 0.3374, 0.5763], ["Ga", 0.1671, 0.6671, 0.5363], ["Ga", 0.3336, 0.0011, 0.5366], ["Ga", 0.1688, 0.1679, 0.5349], ["Ga", 0.3342, 0.5014, 0.536], ["Ga", 0.5001, 0.8341, 0.5361], ["Ga", 0.5009, 0.3355, 0.5367], ["Ga", 0.6661, 0.6659, 0.536], ["Ga", 0.8323, 0.0005, 0.5348], ["Ga", 0.6672, 0.1669, 0.5357], ["Ga", 0.8328, 0.4992, 0.5353], ["Ga", 0.9994, 0.8317, 0.5356], ["Ga", 0.0003, 0.3337, 0.5357], ["N", 0.0, 0.5, 0.5223], ["N", 0.1667, 0.8333, 0.5223], ["N", 0.0, 0.0, 0.5223], ["N", 0.1667, 0.3333, 0.5223], ["N", 0.3333, 0.6667, 0.5223], ["N", 0.3333, 0.1667, 0.5223], ["N", 0.5, 0.5, 0.5223], ["N", 0.6667, 0.8333, 0.5223], ["N", 0.5, 0.0, 0.5223], ["N", 0.6667, 0.3333, 0.5223], ["N", 0.8333, 0.6667, 0.5223], ["N", 0.8333, 0.1667, 0.5223], ["Ga", 0.0, 0.5, 0.4811], ["Ga", 0.1667, 0.8333, 0.4811], ["Ga", 0.0, 0.0, 0.4811], ["Ga", 0.1667, 0.3333, 0.4811], ["Ga", 0.3333, 0.6667, 0.4811], ["Ga", 0.3333, 0.1667, 0.4811], ["Ga", 0.5, 0.5, 0.4811], ["Ga", 0.6667, 0.8333, 0.4811], ["Ga", 0.5, 0.0, 0.4811], ["Ga", 0.6667, 0.3333, 0.4811], ["Ga", 0.8333, 0.6667, 0.4811], ["Ga", 0.8333, 0.1667, 0.4811], ["N", 0.1667, 0.6667, 0.4677], ["N", 0.3333, 1.0, 0.4677], ["N", 0.1667, 0.1667, 0.4677], ["N", 0.3333, 0.5, 0.4677], ["N", 0.5, 0.8333, 0.4677], ["N", 0.5, 0.3333, 0.4677], ["N", 0.6667, 0.6667, 0.4677], ["N", 0.8333, 1.0, 0.4677], ["N", 0.6667, 0.1667, 0.4677], ["N", 0.8333, 0.5, 0.4677], ["N", 0.0, 0.8333, 0.4677], ["N", 1.0, 0.3333, 0.4677], ["Ga", 0.1667, 0.6667, 0.4265], ["Ga", 0.3333, 1.0, 0.4265], ["Ga", 0.1667, 0.1667, 0.4265], ["Ga", 0.3333, 0.5, 0.4265], ["Ga", 0.5, 0.8333, 0.4265], ["Ga", 0.5, 0.3333, 0.4265], ["Ga", 0.6667, 0.6667, 0.4265], ["Ga", 0.8333, 1.0, 0.4265], ["Ga", 0.6667, 0.1667, 0.4265], ["Ga", 0.8333, 0.5, 0.4265], ["Ga", 0.0, 0.8333, 0.4265], ["Ga", 1.0, 0.3333, 0.4265], ["N", 0.0, 0.5, 0.413], ["N", 0.1667, 0.8333, 0.413], ["N", 0.0, 0.0, 0.413], ["N", 0.1667, 0.3333, 0.413], ["N", 0.3333, 0.6667, 0.413], ["N", 0.3333, 0.1667, 0.413], ["N", 0.5, 0.5, 0.413], ["N", 0.6667, 0.8333, 0.413], ["N", 0.5, 0.0, 0.413], ["N", 0.6667, 0.3333, 0.413], ["N", 0.8333, 0.6667, 0.413], ["N", 0.8333, 0.1667, 0.413], ["Ga", 0.0, 0.5, 0.3718], ["Ga", 0.1667, 0.8333, 0.3718], ["Ga", 0.0, 0.0, 0.3718], ["Ga", 0.1667, 0.3333, 0.3718], ["Ga", 0.3333, 0.6667, 0.3718], ["Ga", 0.3333, 0.1667, 0.3718], ["Ga", 0.5, 0.5, 0.3718], ["Ga", 0.6667, 0.8333, 0.3718], ["Ga", 0.5, 0.0, 0.3718], ["Ga", 0.6667, 0.3333, 0.3718], ["Ga", 0.8333, 0.6667, 0.3718], ["Ga", 0.8333, 0.1667, 0.3718], ["N", 0.1667, 0.6667, 0.3583], ["N", 0.3333, 1.0, 0.3583], ["N", 0.1667, 0.1667, 0.3583], ["N", 0.3333, 0.5, 0.3583], ["N", 0.5, 0.8333, 0.3583], ["N", 0.5, 0.3333, 0.3583], ["N", 0.6667, 0.6667, 0.3583], ["N", 0.8333, 1.0, 0.3583], ["N", 0.6667, 0.1667, 0.3583], ["N", 0.8333, 0.5, 0.3583], ["N", 0.0, 0.8333, 0.3583], ["N", 1.0, 0.3333, 0.3583], ["H", 0.3333, 1.0, 0.3369], ["H", 0.1667, 0.1667, 0.3369], ["H", 0.3333, 0.5, 0.3369], ["H", 0.5, 0.8333, 0.3369], ["H", 0.6667, 0.6667, 0.3369], ["H", 0.6667, 0.1667, 0.3369], ["H", 0.8333, 0.5, 0.3369], ["H", 0.0, 0.8333, 0.3369], ["H", 1.0, 0.3333, 0.3369], ["Ga", 0.008, 0.5068, 0.0005], ["Ga", 0.1707, 0.8352, 0.9991], ["Ga", 0.9897, 0.9861, 0.9985], ["Ga", 0.1643, 0.3304, 0.0005], ["Ga", 0.3348, 0.6681, 0.9997], ["Ga", 0.3321, 0.1591, 0.0007], ["Ga", 0.4914, 0.4907, 0.0006], ["Ga", 0.6653, 0.8327, 0.0019], ["Ga", 0.4989, 0.9948, 0.0026], ["Ga", 0.666, 0.3262, 0.9981], ["Ga", 0.8258, 0.6606, 0.9985], ["Ga", 0.835, 0.1679, 0.0017], ["N", 0.1729, 0.6722, 0.0147], ["N", 0.3346, 0.9984, 0.0147], ["N", 0.162, 0.1574, 0.0121], ["N", 0.328, 0.4995, 0.0138], ["N", 0.4988, 0.8286, 0.015], ["N", 0.5, 0.3267, 0.0136], ["N", 0.6625, 0.6612, 0.0128], ["N", 0.833, 0.0, 0.0138], ["N", 0.6675, 0.1643, 0.0142], ["N", 0.8327, 0.4984, 0.0116], ["N", 0.9968, 0.8243, 0.0127], ["N", 0.9986, 0.3353, 0.0142], ["Ga", 0.1682, 0.6681, 0.0548], ["Ga", 0.333, 0.9996, 0.0551], ["Ga", 0.1658, 0.1649, 0.0539], ["Ga", 0.3324, 0.5006, 0.0546], ["Ga", 0.4991, 0.8321, 0.0554], ["Ga", 0.5003, 0.332, 0.0544], ["Ga", 0.6664, 0.6655, 0.0544], ["Ga", 0.8339, 0.0004, 0.0548], ["Ga", 0.667, 0.1672, 0.0549], ["Ga", 0.8332, 0.4999, 0.0537], ["Ga", 0.9998, 0.8317, 0.054], ["Ga", 1.0, 0.3342, 0.0548], ["N", 0.0, 0.5, 0.0681], ["N", 0.1667, 0.8333, 0.0681], ["N", 0.0, 0.0, 0.0681], ["N", 0.1667, 0.3333, 0.0681], ["N", 0.3333, 0.6667, 0.0681], ["N", 0.3333, 0.1667, 0.0681], ["N", 0.5, 0.5, 0.0681], ["N", 0.6667, 0.8333, 0.0681], ["N", 0.5, 0.0, 0.0681], ["N", 0.6667, 0.3333, 0.0681], ["N", 0.8333, 0.6667, 0.0681], ["N", 0.8333, 0.1667, 0.0681], ["Ga", 0.0, 0.5, 0.1093], ["Ga", 0.1667, 0.8333, 0.1093], ["Ga", 0.0, 0.0, 0.1093], ["Ga", 0.1667, 0.3333, 0.1093], ["Ga", 0.3333, 0.6667, 0.1093], ["Ga", 0.3333, 0.1667, 0.1093], ["Ga", 0.5, 0.5, 0.1093], ["Ga", 0.6667, 0.8333, 0.1093], ["Ga", 0.5, 0.0, 0.1093], ["Ga", 0.6667, 0.3333, 0.1093], ["Ga", 0.8333, 0.6667, 0.1093], ["Ga", 0.8333, 0.1667, 0.1093], ["N", 0.1667, 0.6667, 0.1228], ["N", 0.3333, 1.0, 0.1228], ["N", 0.1667, 0.1667, 0.1228], ["N", 0.3333, 0.5, 0.1228], ["N", 0.5, 0.8333, 0.1228], ["N", 0.5, 0.3333, 0.1228], ["N", 0.6667, 0.6667, 0.1228], ["N", 0.8333, 1.0, 0.1228], ["N", 0.6667, 0.1667, 0.1228], ["N", 0.8333, 0.5, 0.1228], ["N", 0.0, 0.8333, 0.1228], ["N", 1.0, 0.3333, 0.1228], ["Ga", 0.1667, 0.6667, 0.164], ["Ga", 0.3333, 1.0, 0.164], ["Ga", 0.1667, 0.1667, 0.164], ["Ga", 0.3333, 0.5, 0.164], ["Ga", 0.5, 0.8333, 0.164], ["Ga", 0.5, 0.3333, 0.164], ["Ga", 0.6667, 0.6667, 0.164], ["Ga", 0.8333, 1.0, 0.164], ["Ga", 0.6667, 0.1667, 0.164], ["Ga", 0.8333, 0.5, 0.164], ["Ga", 0.0, 0.8333, 0.164], ["Ga", 1.0, 0.3333, 0.164], ["N", 0.0, 0.5, 0.1774], ["N", 0.1667, 0.8333, 0.1774], ["N", 0.0, 0.0, 0.1774], ["N", 0.1667, 0.3333, 0.1774], ["N", 0.3333, 0.6667, 0.1774], ["N", 0.3333, 0.1667, 0.1774], ["N", 0.5, 0.5, 0.1774], ["N", 0.6667, 0.8333, 0.1774], ["N", 0.5, 0.0, 0.1774], ["N", 0.6667, 0.3333, 0.1774], ["N", 0.8333, 0.6667, 0.1774], ["N", 0.8333, 0.1667, 0.1774], ["Ga", 0.0, 0.5, 0.2186], ["Ga", 0.1667, 0.8333, 0.2186], ["Ga", 0.0, 0.0, 0.2186], ["Ga", 0.1667, 0.3333, 0.2186], ["Ga", 0.3333, 0.6667, 0.2186], ["Ga", 0.3333, 0.1667, 0.2186], ["Ga", 0.5, 0.5, 0.2186], ["Ga", 0.6667, 0.8333, 0.2186], ["Ga", 0.5, 0.0, 0.2186], ["Ga", 0.6667, 0.3333, 0.2186], ["Ga", 0.8333, 0.6667, 0.2186], ["Ga", 0.8333, 0.1667, 0.2186], ["N", 0.1667, 0.6667, 0.2321], ["N", 0.3333, 1.0, 0.2321], ["N", 0.1667, 0.1667, 0.2321], ["N", 0.3333, 0.5, 0.2321], ["N", 0.5, 0.8333, 0.2321], ["N", 0.5, 0.3333, 0.2321], ["N", 0.6667, 0.6667, 0.2321], ["N", 0.8333, 1.0, 0.2321], ["N", 0.6667, 0.1667, 0.2321], ["N", 0.8333, 0.5, 0.2321], ["N", 0.0, 0.8333, 0.2321], ["N", 1.0, 0.3333, 0.2321], ["H", 0.3333, 1.0, 0.2535], ["H", 0.1667, 0.1667, 0.2535], ["H", 0.3333, 0.5, 0.2535], ["H", 0.5, 0.8333, 0.2535], ["H", 0.6667, 0.6667, 0.2535], ["H", 0.6667, 0.1667, 0.2535], ["H", 0.8333, 0.5, 0.2535], ["H", 0.0, 0.8333, 0.2535], ["H", 1.0, 0.3333, 0.2535], ["Si", 0.6362, 0.9854, 0.7497], ["Al", 0.4664, 0.3264, 0.8342], ["O", 0.0872, 0.2265, 0.8169], ["Si", 0.436, 0.878, 0.6527], ["N", 0.5377, 0.3095, 0.763], ["O", 0.4817, 0.5558, 0.629], ["Al", 0.1451, 0.6713, 0.6433], ["Si", 0.6208, 0.1905, 0.6525], ["O", 0.8936, 0.9098, 0.7188], ["O", 0.161, 0.6715, 0.916], ["O", 0.3312, 0.5989, 0.7745], ["O", 0.3481, 0.3962, 0.8354], ["O", 0.3371, 0.9012, 0.6724], ["Si", 0.931, 0.0528, 0.735], ["Al", 0.3996, 0.2987, 0.9454], ["O", 0.0646, 0.5532, 0.9642], ["Al", 0.7534, 0.0031, 0.6508], ["Si", 0.1902, 0.6915, 0.9488], ["N", 0.6645, 0.3041, 0.9584], ["O", 0.5488, 0.7069, 0.9193], ["O", 0.4212, 0.5881, 0.6757], ["Al", 0.8092, 0.5368, 0.8156], ["Si", 0.8231, 0.4847, 0.6404], ["O", 0.9624, 0.3565, 0.7095], ["N", 0.2071, 0.8458, 0.9603], ["O", 0.2261, 0.0656, 0.6722], ["O", 0.7038, 0.9089, 0.8663], ["O", 0.4221, 0.4301, 0.9662], ["O", 0.8317, 0.1757, 0.9602], ["O", 0.6429, 0.4502, 0.8282], ["O", 0.1311, 0.3531, 0.6741], ["N", 0.0211, 0.3588, 0.9162], ["O", 0.8056, 0.6086, 0.6269], ["O", 0.1013, 0.6821, 0.6773], ["Al", 0.366, 0.0316, 0.8727], ["O", 0.5599, 0.0713, 0.7564], ["Al", 0.0313, 0.2068, 0.6499], ["O", 0.8056, 0.4915, 0.6748], ["N", 0.0636, 0.3571, 0.7705], ["O", 0.5509, 0.3806, 0.9208], ["Si", 0.2388, 0.4483, 0.7596], ["N", 0.7803, 0.0695, 0.7312], ["Al", 0.5791, 0.7055, 0.6558], ["O", 0.9899, 0.5224, 0.6295], ["Si", 0.0535, 0.846, 0.8399], ["O", 0.001, 0.1288, 0.9236], ["O", 0.3643, 0.3396, 0.6746], ["Si", 0.968, 0.3198, 0.8789], ["Al", 0.6649, 0.0345, 0.8827], ["O", 0.4317, 0.6958, 0.8701], ["O", 0.145, 0.8237, 0.6305], ["N", 0.4405, 0.2265, 0.8694], ["N", 0.5275, 0.2326, 0.6739], ["O", 0.3722, 0.0123, 0.9121], ["Si", 0.0844, 0.2226, 0.7836], ["O", 0.0532, 0.1842, 0.7183], ["O", 0.6858, 0.2798, 0.7199], ["Al", 0.169, 0.89, 0.6682], ["Al", 0.5169, 0.8307, 0.8467], ["Al", 0.4186, 0.479, 0.7042], ["O", 0.844, 0.5045, 0.9197], ["O", 0.2302, 0.0522, 0.7652], ["Al", 0.0389, 0.5429, 0.8369], ["O", 0.1098, 0.2916, 0.9643], ["N", 0.1038, 0.2939, 0.8689], ["Si", 0.7088, 0.4487, 0.9382], ["Si", 0.1023, 0.3435, 0.708], ["O", 0.6422, 0.8161, 0.9636], ["Al", 0.612, 0.4997, 0.7572], ["Al", 0.9419, 0.6477, 0.6918], ["Si", 0.9477, 0.4125, 0.7783], ["O", 0.7267, 0.5959, 0.955], ["N", 0.9175, 0.0314, 0.6663], ["O", 0.7862, 0.5669, 0.7763], ["Al", 0.7961, 0.215, 0.7075], ["N", 0.5734, 0.4864, 0.7183], ["Si", 0.6382, 0.2466, 0.7544], ["O", 0.3288, 0.1286, 0.9597], ["Al", 0.6578, 0.1367, 0.9464], ["Si", 0.2601, 0.9813, 0.9369], ["Si", 0.9303, 0.6473, 0.7575], ["Si", 0.1898, 0.3644, 0.8375], ["Al", 0.3633, 0.2087, 0.7782], ["O", 0.5652, 0.6052, 0.7764], ["N", 0.7129, 0.3211, 0.6285], ["O", 0.3794, 0.1947, 0.6285], ["O", 0.5309, 0.9895, 0.965], ["Si", 0.8804, 0.8854, 0.6846], ["O", 0.5189, 0.7788, 0.8127], ["O", 0.6853, 0.8478, 0.6273], ["O", 0.1675, 0.4952, 0.8289], ["N", 0.9778, 0.47, 0.8709], ["Si", 0.3679, 0.2016, 0.6626], ["O", 0.0673, 0.9413, 0.8121], ["O", 0.0084, 0.8107, 0.7632], ["Al", 0.7059, 0.7382, 0.9398], ["O", 0.3854, 0.1865, 0.8123], ["O", 0.4269, 0.4701, 0.8883], ["Si", 0.4952, 0.6973, 0.7832], ["O", 0.825, 0.8442, 0.9111], ["O", 0.7928, 0.2975, 0.767], ["O", 0.8114, 0.1888, 0.8786], ["O", 0.9057, 0.4327, 0.8104], ["O", 0.1279, 0.971, 0.9211], ["O", 0.3292, 0.7329, 0.6319], ["O", 0.5643, 0.8684, 0.6658], ["O", 0.258, 0.3124, 0.7727], ["Si", 0.4362, 0.3305, 0.8927], ["O", 0.6653, 0.6675, 0.8748], ["Si", 0.7922, 0.8275, 0.8755], ["Al", 0.5221, 0.8434, 0.9427], ["O", 0.5067, 0.9768, 0.8625], ["O", 0.202, 0.9175, 0.8572], ["Al", 0.0028, 0.5233, 0.9069], ["O", 0.7212, 0.1488, 0.6719], ["N", 0.9903, 0.0573, 0.7691], ["O", 0.5657, 0.831, 0.7599], ["O", 0.9872, 0.8205, 0.6796], ["O", 0.6279, 0.0035, 0.9194], ["N", 0.9823, 0.676, 0.8305], ["Al", 0.3161, 0.4385, 0.6518], ["Al", 0.6291, 0.3813, 0.6992], ["Al", 0.9782, 0.9629, 0.9302], ["N", 0.2583, 0.4512, 0.7242], ["O", 0.7284, 0.7557, 0.6763], ["O", 0.3469, 0.7066, 0.9586], ["O", 0.8848, 0.6163, 0.7252], ["N", 0.1831, 0.3158, 0.6271], ["O", 0.5271, 0.0299, 0.6323], ["Al", 0.1451, 0.2747, 0.9035], ["O", 0.8659, 0.1544, 0.6277], ["O", 0.2934, 0.2629, 0.915], ["Si", 0.9828, 0.247, 0.9429], ["Si", 0.5131, 0.6361, 0.8871], ["Si", 0.0776, 0.9613, 0.7784], ["O", 0.9331, 0.8664, 0.8599], ["O", 0.9165, 0.904, 0.9637], ["O", 0.0175, 0.5679, 0.7641]]}, "definitions": "The barrier for holes is the channel's valence edge less the insulator's, and that for electrons is the insulator's conduction edge less the channel's. By our own rule, the glass's valence edge passes over one filled level for every 20 anions, which in oxides usually puts it 0.2 to 0.7 eV under the highest, and with nitrogen can put it further. Its conduction edge passes over up to as many empty levels that are spread over fewer than ten atoms.", "run_times": ["r²SCAN and HSE06 on the channel's crystal (4 atoms): 11 s on 16 vCPUs (Intel Xeon).", "melt, quench and vibrations of the glass with PET-MAD, 6 runs (124 atoms): 2,225 to 3,241 s each on 4 vCPUs (AMD EPYC).", "r²SCAN relaxation of the glass in the DFT code, 6 runs (124 atoms): 115 to 308 s each on 16 vCPUs (AMD EPYC, Intel Xeon).", "levels of the glass in the DFT code, once with HSE06 and twice with dielectric-dependent PBE0, 6 runs (124 atoms): 202 to 381 s each on 16 vCPUs (AMD EPYC, Intel Xeon).", "melt and quench of the insulator on the channel with PET-MAD, 10 runs (306 atoms): 886 to 4,164 s each on 16 vCPUs (AMD EPYC, Intel Xeon).", "r²SCAN relaxation of the stack in the DFT code, 10 runs (396 atoms): 277 to 1,438 s each on 16 vCPUs (AMD EPYC, Intel Xeon)."]}